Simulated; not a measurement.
{"formula": "LaAuAs", "space_group": "Cm", "property": "band gap", "method": {"name": "HSE06, without phonons or spin–orbit coupling, but for the values that name the coupling", "program": "dft", "known_error": "In our tests HSE06 closed several narrow gaps, of up to 0.3 eV, and an optical one of 0.75 eV. A zero can also be false where the real crystal has a lower symmetry."}, "caution": "The crystal's structure or ground state is in some doubt; see the notes after the results.", "structure": {"cell": {"a": 16.022, "b": 4.318, "c": 4.377, "beta": 105.91}, "sites": [["La", "2a", 0, 0, 0], ["La", "2a", 0.2477, 0, 0.728], ["Au", "2a", 0.4125, 0, 0.5075], ["Au", "2a", 0.6677, 0, 0.1585], ["As", "2a", 0.5803, 0, 0.5689], ["As", "2a", 0.832, 0, 0.2512]], "relaxed_in": "r²SCAN", "starting_structure": "a calculated one from the Alexandria database"}, "values": {"band_gap_eV": 0.0, "band_gap_with_spin_orbit_eV": 0.0}, "ground_state": {"method": "r²SCAN", "program": "dft", "energy_above_hull_meV_per_atom": 110, "band_gap_eV": 0.0, "band_gap_with_spin_orbit_eV": 0.0, "magnetic_order": "none"}, "notes_on_the_results": {"notes": ["When HSE06 is made self-consistent with spin–orbit coupling, there is still no gap.", "The remaining notes are on the crystal's structure and ground state.", "Another structure of this formula, one built by analogy with a form of LaAuSb, in space group P6_3/mmc, lies 35 meV per atom below the crystal."]}, "run_times": {"this_property": ["HSE06 single point with band energies (6 atoms, 120 k-points, bands at 6 k-points): 39 s on 16 vCPUs (Intel Xeon).", "r²SCAN+SOC single point with band energies (6 atoms, 216 k-points, with a search for the band edges over many further k-points): 90 s on 16 vCPUs (Intel Xeon).", "HSE06+SOC single point with band energies (6 atoms, 120 k-points, bands at 3 k-points): 7.1 min on 16 vCPUs (Intel Xeon).", "Together these used 2.5 vCPU-hours."]}}